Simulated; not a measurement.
{"fragment": "Al(CH3)3", "formula": "AlC3H9", "covered_by": "I*, 6 in the cell, or 5.4 a nm²", "face": "Mo(321)", "about": "Part of a network of reactions for the thermal atomic layer deposition of Mo on itself. The slab was cut from the crystal at rev-vdW-DF2's lattice (a = 3.149 Å), and is 8.2 Å thick, with its lowest 45% of atoms held. It has narrow (110) terraces, between close-packed steps. In rev-vdW-DF2's tests of this slab with Cl, CO and an adatom, a finer k-mesh than the energies' moved an energy of adsorption by up to 0.02 eV (0.9%), a wider cell (where the site was the same) by 0.010 eV (0.5%), and more held layers by 0.007 eV (0.4%), where the percentages are of those energies' mean size.", "method": "Plane-wave PAW DFT in our DFT code. rev-vdW-DF2 made the structures and vibrations, from starts that learned potentials proposed, and r²SCAN+rVV10, optB88-vdW and RPBE are single points on those structures. optB88-vdW is close kin to rev-vdW-DF2, so their agreement shows little. RPBE has no dispersion, so it binds large fragments too weakly, to the slab and to each other. A star marks what is adsorbed. Energies are electronic, with no zero-point energy unless they say so. PET-MAD ran with D3 dispersion. The slab is Mo66, with its lowest 30 atoms held, in a cell of 1.11 nm² by 27.5 Å, with a dipole correction. Its k-mesh is 2×2 shifted for structures and 3×3 for energies, which are extrapolated from a Gaussian smearing of 0.2 eV. Each energy had a search for lower electronic states. rev-vdW-DF2's also tested for a magnet, and the other methods have spin only where it found one. In a bond or a structure the slab's atoms are marked (s) and the layer's (l), and z is from the slab's highest atom under the layer alone. Atoms count as bonded within 1.22 times the sum of their covalent radii plus 0.1 Å, and hollows of different stacking aren't told apart. Wavenumbers are with the slab held still, so by the reduced mass the stretch of a bond to one of its atoms is too low, by up to about half where that atom is much the lighter. The layer is held still too, so the stretch of a heavy atom's bond to one of its light atoms can be several times too low. The layer's copies are spectators, and whatever the equation names is added to them. Every structure has that same count, which stay whole on the slab but are arranged anew, and its energy is taken against the layer alone, as its own search arranged it, which needn't be the lowest way. What is added can squeeze the spectators into the rest of a small cell, which can cost more than on a wide face at this coverage. Only a metal atom that is added, bare or in a complex, may bond to spectators, and not if one of its ligands is their like. Any other bond to one counts as another species, and so as another step. Whether such a layer would form, or last at a process's temperature, isn't tested here.", "the_layer_alone_in_rev-vdW-DF2": {"copies_by_their_bonds": {"I to 3 Mo": 3, "I to 2 Mo": 3}}, "known_errors": ["Against 9 binding energies of H, O and small molecules on Ru, Rh and Ir, derived from measurements, the mean absolute error was 0.33 eV (29% of the mean size) in rev-vdW-DF2, 0.49 (43%) in r²SCAN+rVV10, 0.33 (29%) in optB88-vdW and 0.29 (25%) in RPBE. In rev-vdW-DF2, all of them were too strong. RPBE's error is mostly that of NH₃ and two alkanes, which it binds too weakly or not at all. In rev-vdW-DF2, 7 differences between them of over 0.2 eV (0.61 on average) were 25% off, and 100% had the right sign. So rev-vdW-DF2 missed our pass mark (0.2 eV and 25%, with differences under 50% off and 85% right in sign). Trends between faces are barely tested. No measured case had a halogen, a precursor or a large ligand, or was on Mo or a compound.", "In all 26 whole reactions that were checked against tabulated enthalpies (of metal halides, carbonyls and RuO₄), all four methods put the way from the gaseous precursor to the film too far uphill, by a mean 1.6 to 1.9 eV a molecule (47% to 57% of the mean size). Their spread doesn't show this error, and how it's shared among the steps is unknown.", "That check is of clean faces. Among spectators only two values were checked, water's binding among O on Ru and CO's barrier to burning among O on Rh (with 0.44 of a layer, against the measured 0.5), and the mean absolute error was 0.18 eV (20% of the mean size) in rev-vdW-DF2, 0.33 (37%) in r²SCAN+rVV10, 0.18 (21%) in optB88-vdW and 0.27 (30%) in RPBE. These are too few for a pass.", "A lower arrangement may exist. A fragment that is no step's reactant has seldom had such a start.", "Of 161 random states and tops on covered faces, a search twice as long from another seed found one lower by over 0.1 eV for 29 (18%), by 1.12 eV at most, and only a higher one for 25. It found one for 1 of the 2 that had none.", "In 14 random cases with no spin in the narrower cells, VASP's r²SCAN+rVV10 gave the saddles' heights over their two ends within 0.008 eV of this program's on average (1.0% of their mean size), and 0.04 eV at worst."], "search": "The learned potential PET-MAD relaxed 56 starts, and then 32 changes to the lowest. The starts brought the free molecule down onto the layer or into a hole in it, or took its poses from the clean face, so a lower form may lie behind a barrier. Some were set aside, as it broke up (2 starts). Another learned potential relaxed the lowest again. DFT relaxed 5 of the proposed structures.", "reaction": "Al(CH3)3(g) → Al(CH3)3*", "its_energy_eV": {"covered": {"rev-vdW-DF2": -0.67, "r²SCAN+rVV10": -0.97, "optB88-vdW": -0.47, "RPBE": 1.36, "range": "2.33 eV, 269% of their mean size (0.50 eV without RPBE)", "signs": "differ, but only by RPBE's"}, "clean": {"rev-vdW-DF2": -2.46, "r²SCAN+rVV10": -2.84, "optB88-vdW": -2.37, "RPBE": -1.29}}, "rise_from_the_clean_face_eV": {"rev-vdW-DF2": 1.79, "r²SCAN+rVV10": 1.87, "optB88-vdW": 1.9, "RPBE": 2.65, "range": "0.86 eV, 42% of their mean size (0.11 eV without RPBE)", "signs": "agree"}, "entrance": "PET-MAD pressed the molecule through the layer onto the slab and lifted it off in several ways, and DFT relaxed only the highest point of the lowest one or two, with the height of its centre held and springs that keep its bonds from stretching far, which can raise it. A point whose layer then moved by over 0.8 Å is passed over, so the easiest way in may be lower. It lay 3.9 Å from the slab, and at 0.30 eV against the free molecule in rev-vdW-DF2. It was still 1.4 Å above the layer there, so that energy probably comes from bending the molecule or rearranging the layer, which weren't told apart. It may be a real cost of getting ready to bind, or may be the search's. The layer moved by up to 0.6 Å in that relaxation, so a point further in may lie higher.", "in_rev-vdW-DF2": {"bonded": "Al to 5 Mo; C to 1 Mo (×2)", "bonded_on_the_clean_face": "Al to 4 Mo; C to 1 Mo (×2)", "bonds_to_the_slab_Å": {"Al1–Mo(s)": [2.64, 2.7, 2.78, 2.96, 3.18], "C6–Mo(s)": [2.24], "C10–Mo(s)": [2.4]}, "own_bonds_Å": {"Al1–C2": 2.0, "Al1–C6": 2.33, "Al1–C10": 2.18}, "bader_charge_e": -0.12, "bader_charges_e": {"Al1": 1.81, "C2": -0.73, "C6": -0.59, "C10": -0.64}, "work_function_eV": {"the_layer_alone": 4.39, "with_it": 4.21}, "wavenumbers_cm-1": "113 132 148 170 184 203 220 246 271 277 306 326 375 399 524 550 567 593 616 639 673 1162 1191 1200 1341 1347 1358 1373 1384 1404 2797 2825 2835 2925 2955 2963 2998 3005 3023", "to_the_nearest_spectators_Å": ["H7–I(l) 2.87", "H12–I(l) 2.99", "H5–I(l) 3.11"], "structure_Å": "Al1 0.00 0.00 0.96; C2 1.76 0.12 1.91; H3 1.60 0.63 2.88; H4 2.07 -0.92 2.09; H5 2.65 0.64 1.50; C6 -0.54 -1.91 2.18; H7 0.27 -2.57 2.50; H8 -1.51 -2.45 2.28; H9 -0.61 -1.10 2.93; C10 -1.75 0.85 1.95; H11 -2.21 1.81 1.68; H12 -2.33 0.36 2.74; H13 -0.82 1.18 2.47; Mo(s) 1.23 -1.52 -1.55; Mo(s) -0.72 0.39 -1.62; Mo(s) 2.23 0.91 -0.76; Mo(s) -0.73 -2.35 0.00; Mo(s) -2.59 -0.30 0.01; I(l) 2.77 -3.97 2.22; I(l) -4.70 -1.14 1.72; I(l) 4.77 2.74 2.39"}, "doubts": ["Some of these results are doubtful; see the notes after them."], "notes_on_the_results": {"doubts": ["In rev-vdW-DF2 3 of 5 starts of Al(CH3)3* didn't stay as they were. The lowest of those became Al(CH3)2* + CH3*, 0.54 eV below the given state, which may be short-lived.", "In rev-vdW-DF2 1 of 5 starts of Al(CH3)3* on the clean face didn't stay as they were. The lowest of those became Al(CH3)2* + CH3*, 0.77 eV below the given state, which may be short-lived."]}, "run_times": ["a search for a fragment's layers with the learned potential PET-MAD (78 atoms): 1,413 s on 16 vCPUs (AMD EPYC).", "anneals by molecular dynamics, and relaxations with a learned potential, and not DFT (72 atoms): 88 s on one shared H100.", "relaxations with a learned potential, and not DFT, 2 runs (72 to 85 atoms): 1 to 2 s each on one shared H100.", "rev-vdW-DF2 relaxation of a slab in our DFT code, 10 runs (72 to 85 atoms): 85 to 619 s each on 16 vCPUs (AMD EPYC, Intel Xeon).", "rev-vdW-DF2 single point on a slab in our DFT code, with a search for lower electronic states, 7 runs (72 to 85 atoms): 36 to 571 s each on 16 vCPUs (AMD EPYC, Intel Xeon).", "a search for a fragment's poses with the learned potential PET-MAD (79 atoms): 690 s on 16 vCPUs (AMD EPYC).", "a search for a fragment's poses among spectators with the learned potential PET-MAD (85 atoms): 539 s on 16 vCPUs (AMD EPYC).", "r²SCAN+rVV10 single point on a slab in our DFT code, with a search for lower electronic states, 4 runs (72 to 85 atoms): 192 to 445 s each on 16 vCPUs (AMD EPYC, Intel Xeon).", "optB88-vdW single point on a slab in our DFT code, with a search for lower electronic states, 4 runs (72 to 85 atoms): 56 to 167 s each on 16 vCPUs (AMD EPYC, Intel Xeon).", "RPBE single point on a slab in our DFT code, with a search for lower electronic states, 4 runs (72 to 85 atoms): 60 to 104 s each on 16 vCPUs (AMD EPYC, Intel Xeon).", "rev-vdW-DF2 force constants of an adsorbate by finite differences in our DFT code, 3 runs (85 atoms): 458 to 1,122 s each on 16 vCPUs (AMD EPYC, Intel Xeon).", "rev-vdW-DF2 relaxation with a molecule's height held in our DFT code, with the learned potential PET-MAD choosing the steps, 2 runs (85 atoms): 188 to 307 s each on 16 vCPUs (AMD EPYC, Intel Xeon)."]}